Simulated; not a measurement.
{"formula": "Ag2CdSnSe4", "space_group": "I-42m", "property": "surface energy and band edges", "of": {"face": "(1 0 2)", "termination": "Ag2CdSnSe4, with Ag2CdSnSe4 at 2.15 Å beneath it as cut"}, "method": {"name": "r²SCAN+rVV10 on a slab, with HSE06 for the band edges that are marked so", "program": "dft", "known_error": "In our tests on ten faces, ionisation energies were on average 0.4 eV off in HSE06 and 0.8 in r²SCAN, and up to 1.1 and 1.7 too low (MgO), and seven faces' affinities 0.3 and 0.4 eV off on average, and up to 0.9 and 1.2; the surface energy is untested."}, "notes": ["The cut breaks 3.9 Ag–Se (2.62 Å), 1.9 Cd–Se (2.66 Å) and 1.9 Sn–Se (2.56 Å) bonds per nm², for the two new faces together.", "The slab is bare and stoichiometric. A learned potential (PET-OMat) chose its cut and starting positions, from which r²SCAN+rVV10 relaxed it, with its middle held. A reconstruction may have been missed.", "The remaining notes are on the crystal's structure and ground state.", "The ground state's two gaps alone don't show whether spin–orbit coupling has inverted the bands.", "r²SCAN+rVV10 puts Cu's and Ag's filled d levels too high, so such a compound's gap is typically 0.6 to 1.1 eV too narrow, and can close."], "caution": "Some of these results are doubtful; see the notes after them.", "structure": {"cell": {"a": 5.971, "c": 12.358}, "sites": [["Ag", "4d", 0, 0.5, 0.25], ["Cd", "2a", 0, 0, 0], ["Sn", "2b", 0, 0, 0.5], ["Se", "8i", 0.2422, 0.2422, 0.376]], "relaxed_in": "r²SCAN+rVV10", "starting_structure": "a calculated one from the Open Quantum Materials Database", "slab": {"atoms": 64, "thickness_A": 17.2, "surface_cell": {"a": 5.97, "b": 17.19, "gamma": 90.0}}}, "values": {"surface_energy_J_per_m2": 0.48, "ionisation_energy_eV": 5.6, "electron_affinity_eV": 5.46, "ionisation_energy_hse06_eV": 5.95, "electron_affinity_hse06_eV": 5.24, "gap_at_face_eV": 0.14, "tensile_surface_stress_averaged_over_directions_N_per_m": 0.6, "outer_atoms_move_out_from_slab_middle_A": {"Se": {"least": -0.06, "greatest": 0.53}, "Cd": -0.59, "Ag": {"least": -0.7, "greatest": -0.58}, "Sn": -0.78}}, "ground_state": {"method": "r²SCAN+rVV10", "program": "dft", "energy_above_hull_meV_per_atom": 14, "magnetic_order": "none"}, "notes_on_the_results": {"notes": ["The values leave out spin–orbit coupling, which takes the crystal's gap from 0.14 to 0.08 eV, and can move both band edges. If it inverts the bands, the real face may have states that cross the gap.", "The remaining notes are on the crystal's structure and ground state.", "Learned potentials relaxed some other structures of this formula and put them higher, and DFT didn't calculate them, so one may still be lower."]}, "run_times": {"this_property": ["The learned potential PET-OMat, first guess at the structure, which DFT may not use (8 atoms): 8 s on 4 vCPUs (AMD EPYC).", "The learned potential PET-OMat, screening and relaxations of candidate slabs, 3 runs (at most 128 atoms): from 58 s (1 face) to 3.1 min (13 faces) on 16 vCPUs, summing to 6.0 min.", "r²SCAN+rVV10 relaxation in a fixed cell, 6 runs (cell with vacuum): from 33 s (24 atoms, 16 k-points, 4 steps) to 2.8 min (64 atoms, 8 k-points, 7 steps) on 16 vCPUs (AMD EPYC), summing to 8.3 min.", "r²SCAN+rVV10 single point, 14 runs: from 11 s (8 atoms, 160 k-points) to 6.5 min (96 atoms, 25 k-points, cell with vacuum) on 16 vCPUs (AMD EPYC), summing to 20 min.", "r²SCAN+rVV10 single point, 3 runs: from 20 s to 26 s (both of those: 8 atoms, 150 k-points) on 4 vCPUs (AMD EPYC), summing to 69 s.", "r²SCAN+rVV10 single point with band energies, 3 runs (cell with vacuum): from 48 s (32 atoms, 25 k-points, bands at 28 k-points) to 3.7 min (64 atoms, 10 k-points, bands at 18 k-points) on 16 vCPUs (AMD EPYC), summing to 7.0 min.", "r²SCAN+rVV10 single point with band energies (8 atoms, 75 k-points, bands at 1 k-point): 24 s on 4 vCPUs (Intel Xeon).", "HSE06 single point with band energies, 2 runs (8 atoms, 75 k-points): 45 s (bands at 1 k-point) and 45 s (bands at 3 k-points) on 16 vCPUs (AMD EPYC).", "HSE06 single point, 3 runs: from 39 s (8 atoms, 75 k-points) to 18 min (32 atoms, 6 k-points, cell with vacuum) on 16 vCPUs (AMD EPYC), summing to 26 min.", "HSE06 single point (40 atoms, 3 k-points, cell with vacuum): 11 min on 32 vCPUs (AMD EPYC).", "Together these used 24 vCPU-hours.", "These runs were for 4 cuts of its faces together."]}}